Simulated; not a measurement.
{"material": "P4/mmm TiAlN₂(001) [rock salt (100)] on Immm Ti₃B₄(001)", "family": "joints between two conductors", "design": {"substrate": "Ti3B4", "film": "TiAlN2", "fit": 1}, "method": "One abrupt interface between two stoichiometric slabs in vacuum, at 0 K, with the film strained to the substrate. Indices are on the axes of each space group's standard setting. Each crystal was relaxed beforehand in r²SCAN+rVV10 in VASP. The learned potential PET-MAD ranked its faces and endings, and with D3 chose the arrangement, and but for magnetic metals and some other magnets set the film's thinning and inner displacements and each slab's far face, which DFT holds as they are. r²SCAN+rVV10 in our DFT code (PAW, 480 eV, dipole correction) relaxed up to 6 Å on each side of the interface, and the same atoms of each slab alone, for up to three pairs of endings. The values are those of the pair with the highest work of separation less the cost of its two cuts, which is the potential's less what the bare slabs gain in DFT.", "check_against_measurements": {"summary": "The works were compared with published values for 30 pairs. The 6 pairs of solid elements, whose values rest on estimated surface energies, were 0.27 J/m² off (root mean square), but the 24 of a metal on a carbide, nitride or boride, mostly measured as liquid drops and then raised by 28% (the median by which the solid metals' calculated surface energies exceed their liquids' measured surface tensions), were 1.3 J/m² too high on average, and their differences hardly beat predicting none (1.15 against 1.26 J/m²). The work functions of 41 faces, nearly all of elements, were 0.31 eV off, and 0.11 eV too low on average. Works between other compounds, and the distance, are unchecked. About a fifth of the library was added after this comparison: most of its magnets, ordered alloys and semimetals, every crystal of over 24 atoms, and those with Pr, Nd or a noble gas.", "properties": {"work of separation": {"bar": "missed, with an error in a change of 1.18 J/m², against a bar of 0.45 and 1.44 for predicting no change", "least_change_taken_as_resolved": "1.45 J/m²"}, "contact potential": {"bar": "missed, with an error in a change of 0.41 eV, against a bar of 0.30 and 0.82 for predicting no change", "least_change_taken_as_resolved": "0.45 eV"}}}, "warnings": ["Under this face, TiAlN₂'s ordered cell has planes with unlike shares of Al and Ti, where a random alloy's are alike. So its bare levels and the values belong to this ordering and ending, and needn't be the alloy's.", "TiAlN₂ is a small ordered cell, which stands for a crystal whose mixed atoms are usually disordered.", "Nothing tests how far the two crystals would react in time, or whether this interface could be grown. Other faces, endings or oxygen contents can give very different values."], "substrate": {"formula": "Ti3B4", "space_group": "Immm", "lattice_lengths_A": [3.033, 3.254, 13.715], "face": "(001)", "cells_in_the_ending": 1, "outer_planes_before_relaxing": "Ti, B at 0.7 Å, B at 1.7 Å, Ti at 2.5 Å", "on_the_relaxed_bare_face": "each element's outermost atom lies at a depth of 0.0 Å for Ti and 0.7 Å for B", "bare_work_function_eV": 3.84}, "film": {"formula": "TiAlN2", "space_group": "P4/mmm", "lattice_lengths_A": [2.923, 2.923, 4.207], "face": "(001)", "cells_in_the_ending": 1, "outer_planes_before_relaxing": "TiN, AlN at 2.1 Å", "on_the_relaxed_bare_face": "each element's outermost atom lies at a depth of 0.0 Å for N, 0.0 Å for Ti and 2.1 Å for Al", "note": "The lattice lengths are the unstrained crystal's, and the bare levels the strained film's.", "bare_work_function_eV": 1.69}, "fit": "9 cells of TiAlN₂(001) on 8 of Ti₃B₄(001), with [010] along [110], in 79.0 Å² and 220 atoms; the film is strained by +5.0% and −2.2% in the plane and −0.5% along its normal", "values": {"work_of_separation_J_per_m2": 1.9, "shortest_distance_across_A": 2.39, "contact_potential_eV": -2.15}, "standard_errors": {}, "definitions": {"work_of_separation_J_per_m2": "The energy to part the interface into two relaxed slabs, with the film still strained.", "shortest_distance_across_A": "The shortest distance between an atom of the substrate and one of the film.", "contact_potential_eV": "The film's work function less the substrate's, on the bare faces that join."}, "search": ["the learned potential PET-MAD, with D3's dispersion, relaxed 32 placings of 2 pairs of endings, and has a work of separation of 2.37 J/m² for this one", "Ti₃B₄ ends, before relaxing and in one cell of its face, in Ti, B at 0.7 Å, B at 1.7 Å, Ti at 2.5 Å", "TiAlN₂ ends, before relaxing and in one cell of its face, in TiN, AlN at 2.1 Å", "TiAlN₂'s indices are on its ordered cell's axes, and its (001) is the (100) face of its parent rock salt"], "other_endings": ["in the same DFT with TiAlN₂ ending in AlN, TiN at 2.1 Å, which ranks 0.24 J/m² behind: contact potential −1.18 eV and work of separation 1.67 J/m², with a bare work function of 2.66 eV for TiAlN₂ and N–Ti nearest across (its joined cell's furthest atom, of Al, moved 0.31 Å)"], "bonding": "shortest distance across 2.39 Å (N–Ti, the film's atom first); contacts within 1.17 times their covalent radii and 0.7 Å of both atoms' shortest: N–Ti 5.1 per nm² at 2.39–2.40 Å, Ti–Ti 20.3 per nm² at 2.57–3.16 Å", "structure": {"cell_A": [[6.067, 6.508, 0.0], [-6.067, 6.508, 0.0], [0.0, 0.0, 38.4]], "symbols": "Ti B B Ti B B Ti Ti B B Ti B B Ti Ti B B Ti B B Ti Ti B B Ti B B Ti Ti B B Ti B B Ti Ti B B Ti B B Ti Ti B B Ti B B Ti Ti B B Ti B B Ti Ti B B Ti B B Ti Ti B B Ti B B Ti Ti B B Ti B B Ti Ti B B Ti B B Ti Ti B B Ti B B Ti Ti B B Ti B B Ti Ti B B Ti B B Ti Ti B B Ti B B Ti Al N Ti N Al N Ti N Al N Ti N Al N Ti N Al N Ti N Al N Ti N Al N Ti N Al N Ti N Al N Ti N Al N Ti N Al N Ti N Al N Ti N Al N Ti N Al N Ti N Al N Ti N Al N Ti N Al N Ti N Al N Ti N Al N Ti N Al N Ti N Al N Ti N Al N Ti N Al N Ti N Al N Ti N Al N Ti N Al N Ti N Al N Ti N", "substrate_atoms": 112, "positions_from_the_learned_potential_A": [[-3.04, 4.88, 6.95], [-1.52, 6.51, 7.61], [-0.0, 3.25, 8.54], [-1.52, 4.88, 9.41], [-0.0, 3.25, 10.31], [-1.52, 3.26, 11.22], [-0.0, 4.88, 11.94], [-1.52, 6.51, 13.72], [-3.03, 4.87, 14.43], [-1.52, 4.87, 15.35], [3.03, 9.75, 16.24], [-1.52, 4.85, 17.12], [0.0, 4.88, 17.98], [-1.42, 3.31, 18.8], [-3.04, 8.14, 6.95], [-1.52, 9.76, 7.61], [-0.0, 6.51, 8.54], [-1.52, 8.14, 9.41], [-0.0, 6.51, 10.31], [-1.52, 6.51, 11.22], [-0.0, 8.14, 11.94], [-1.52, 9.76, 13.72], [-3.03, 8.13, 14.43], [-1.52, 8.13, 15.34], [-3.03, 6.5, 16.24], [-1.51, 8.13, 17.1], [0.0, 8.13, 17.99], [-1.6, 6.54, 18.68], [-0.0, 1.63, 6.95], [1.51, 3.25, 7.61], [-3.04, 6.51, 8.54], [1.51, 1.63, 9.41], [-3.03, 6.51, 10.31], [-4.55, 6.51, 11.22], [-3.03, 8.14, 11.94], [1.52, 3.25, 13.72], [-0.0, 1.63, 14.43], [-4.55, 8.14, 15.34], [-6.06, 6.51, 16.23], [1.51, 1.62, 17.11], [-3.03, 8.14, 18.0], [-4.46, 6.53, 18.69], [-0.0, 4.88, 6.95], [1.51, 6.51, 7.61], [3.03, 3.25, 8.54], [1.51, 4.88, 9.41], [3.03, 3.25, 10.31], [1.52, 3.26, 11.22], [3.03, 4.88, 11.94], [1.52, 6.51, 13.72], [0.0, 4.88, 14.43], [1.52, 4.89, 15.35], [0.0, 3.25, 16.23], [1.52, 4.91, 17.12], [3.03, 4.93, 17.99], [1.61, 3.22, 18.69], [-0.0, 8.14, 6.95], [1.51, 9.76, 7.61], [3.03, 6.51, 8.54], [1.51, 8.14, 9.41], [3.03, 6.51, 10.31], [1.52, 6.51, 11.22], [3.03, 8.14, 11.94], [1.52, 9.76, 13.72], [0.0, 8.13, 14.43], [1.52, 8.13, 15.36], [-0.0, 6.51, 16.23], [1.52, 8.13, 17.15], [3.03, 8.13, 18.0], [1.42, 6.45, 18.79], [-0.0, 11.39, 6.95], [-4.55, 6.51, 7.61], [3.03, 9.76, 8.54], [1.51, 11.39, 9.41], [3.03, 9.76, 10.31], [1.52, 9.76, 11.22], [-3.03, 4.88, 11.94], [-4.55, 6.51, 13.72], [0.0, 11.39, 14.43], [1.52, 11.38, 15.35], [-0.0, 9.76, 16.23], [1.52, 11.36, 17.12], [-3.03, 4.83, 17.99], [1.42, 9.81, 18.8], [3.03, 4.88, 6.95], [4.55, 6.51, 7.61], [-0.0, 9.76, 8.54], [4.55, 4.88, 9.41], [-0.0, 9.76, 10.31], [-1.52, 9.76, 11.22], [-0.0, 11.39, 11.94], [4.55, 6.51, 13.72], [3.03, 4.89, 14.43], [4.55, 4.89, 15.35], [3.03, 3.26, 16.24], [4.55, 4.91, 17.12], [0.0, 11.39, 17.98], [-1.6, 9.73, 18.68], [3.03, 8.14, 6.95], [-1.52, 3.25, 7.61], [6.06, 6.51, 8.54], [4.55, 8.14, 9.41], [6.07, 6.51, 10.31], [4.55, 6.51, 11.22], [-0.0, 1.63, 11.94], [-1.52, 3.25, 13.72], [3.03, 8.13, 14.44], [-1.52, 1.63, 15.36], [3.03, 6.52, 16.24], [4.55, 8.13, 17.15], [-0.0, 1.63, 18.0], [4.64, 6.45, 18.79], [5.05, 5.97, 31.36], [-5.07, 5.96, 31.45], [-5.06, 5.96, 29.31], [5.05, 5.96, 29.3], [5.05, 5.96, 27.24], [-5.06, 5.96, 27.24], [-5.07, 5.96, 25.16], [5.04, 5.96, 25.18], [5.02, 5.99, 23.09], [-5.07, 5.96, 23.11], [-5.12, 5.9, 21.08], [5.02, 5.98, 21.06], [1.0, 1.63, 31.36], [-3.05, 8.13, 31.45], [-3.04, 8.13, 29.31], [1.0, 1.62, 29.3], [1.0, 1.63, 27.24], [-3.04, 8.13, 27.24], [-3.04, 8.13, 25.16], [1.01, 1.63, 25.19], [1.01, 1.63, 23.08], [-3.04, 8.13, 23.1], [-3.04, 8.13, 20.95], [1.02, 1.63, 21.12], [3.02, 3.8, 31.36], [-1.02, 10.3, 31.45], [-1.02, 10.3, 29.31], [3.02, 3.79, 29.3], [3.02, 3.79, 27.24], [-1.02, 10.3, 27.24], [-1.02, 10.3, 25.16], [3.02, 3.79, 25.18], [3.02, 3.79, 23.08], [-1.02, 10.31, 23.11], [-0.97, 10.35, 21.08], [3.02, 3.75, 20.99], [1.0, 10.3, 31.36], [-3.05, 3.79, 31.45], [-3.04, 3.79, 29.31], [1.0, 10.3, 29.3], [1.0, 10.3, 27.24], [-3.04, 3.79, 27.24], [-3.04, 3.82, 25.17], [1.0, 10.3, 25.18], [1.02, 10.28, 23.09], [-3.04, 3.86, 23.12], [-3.04, 3.87, 21.0], [1.02, 10.28, 21.06], [-3.04, 5.97, 31.36], [-1.02, 5.96, 31.45], [-1.02, 5.96, 29.31], [-3.04, 5.96, 29.3], [-3.04, 5.96, 27.24], [-1.02, 5.96, 27.24], [-1.02, 5.96, 25.16], [-3.04, 5.97, 25.18], [-3.04, 5.98, 23.08], [-1.02, 5.96, 23.11], [-0.97, 5.91, 21.08], [-3.05, 6.01, 20.99], [-1.02, 8.13, 31.36], [1.0, 8.13, 31.45], [1.0, 8.13, 29.31], [-1.02, 8.13, 29.3], [-1.02, 8.13, 27.24], [1.0, 8.13, 27.24], [0.99, 8.13, 25.17], [-1.03, 8.13, 25.19], [-1.03, 8.13, 23.08], [0.97, 8.13, 23.13], [1.01, 8.13, 21.0], [-1.04, 8.13, 21.11], [3.02, 8.13, 31.36], [-1.02, 1.62, 31.45], [-1.02, 1.62, 29.31], [3.02, 8.13, 29.3], [3.02, 8.13, 27.24], [-1.02, 1.63, 27.24], [-1.01, 1.62, 25.17], [3.02, 8.13, 25.18], [3.02, 8.14, 23.17], [-0.99, 1.63, 23.13], [-1.03, 1.63, 21.0], [3.02, 8.13, 21.35], [-1.02, 3.8, 31.36], [1.0, 3.79, 31.45], [1.0, 3.79, 29.31], [-1.02, 3.79, 29.3], [-1.02, 3.79, 27.24], [1.0, 3.79, 27.24], [1.0, 3.79, 25.16], [-1.02, 3.79, 25.18], [-1.04, 3.77, 23.09], [1.0, 3.8, 23.11], [0.95, 3.85, 21.08], [-1.05, 3.78, 21.06], [1.0, 5.97, 31.36], [3.02, 5.96, 31.45], [3.02, 5.96, 29.31], [1.0, 5.96, 29.3], [1.0, 5.96, 27.24], [3.02, 5.96, 27.24], [3.02, 5.94, 25.17], [1.0, 5.97, 25.18], [1.02, 5.99, 23.09], [3.02, 5.9, 23.12], [3.02, 5.89, 21.0], [1.03, 5.98, 21.06]], "relaxed_positions_A": [[-3.04, 4.88, 6.95], [-1.52, 6.51, 7.61], [-0.0, 3.25, 8.54], [-1.52, 4.88, 9.41], [-0.0, 3.25, 10.31], [-1.52, 3.26, 11.22], [0.0, 4.88, 11.94], [-1.52, 6.51, 13.72], [-3.03, 4.88, 14.44], [-1.52, 4.87, 15.36], [3.03, 9.75, 16.27], [-1.52, 4.88, 17.14], [-0.0, 4.88, 18.03], [-1.44, 3.31, 18.8], [-3.04, 8.14, 6.95], [-1.52, 9.76, 7.61], [-0.0, 6.51, 8.54], [-1.52, 8.14, 9.41], [-0.0, 6.51, 10.31], [-1.52, 6.51, 11.22], [0.0, 8.14, 11.94], [-1.52, 9.76, 13.72], [-3.03, 8.14, 14.43], [-1.51, 8.14, 15.35], [-3.03, 6.51, 16.24], [-1.51, 8.14, 17.1], [0.01, 8.14, 18.03], [-1.6, 6.57, 18.72], [-0.0, 1.63, 6.95], [1.51, 3.25, 7.61], [-3.04, 6.51, 8.54], [1.51, 1.63, 9.41], [-3.03, 6.51, 10.31], [-4.55, 6.51, 11.22], [-3.03, 8.14, 11.94], [1.52, 3.25, 13.72], [-0.01, 1.63, 14.44], [-4.55, 8.14, 15.35], [-6.07, 6.51, 16.26], [1.51, 1.63, 17.1], [-3.03, 8.14, 17.97], [-4.47, 6.56, 18.72], [-0.0, 4.88, 6.95], [1.51, 6.51, 7.61], [3.03, 3.25, 8.54], [1.51, 4.88, 9.41], [3.03, 3.25, 10.31], [1.52, 3.26, 11.22], [3.03, 4.88, 11.94], [1.52, 6.51, 13.72], [-0.0, 4.88, 14.44], [1.52, 4.89, 15.36], [-0.01, 3.25, 16.26], [1.52, 4.89, 17.14], [3.03, 4.9, 18.01], [1.59, 3.2, 18.72], [-0.0, 8.14, 6.95], [1.51, 9.76, 7.61], [3.03, 6.51, 8.54], [1.51, 8.14, 9.41], [3.03, 6.51, 10.31], [1.52, 6.51, 11.22], [3.03, 8.14, 11.94], [1.52, 9.76, 13.72], [0.0, 8.14, 14.44], [1.52, 8.14, 15.37], [0.01, 6.51, 16.26], [1.52, 8.14, 17.16], [3.03, 8.14, 18.06], [1.44, 6.45, 18.8], [-0.0, 11.39, 6.95], [-4.55, 6.51, 7.61], [3.03, 9.76, 8.54], [1.51, 11.39, 9.41], [3.03, 9.76, 10.31], [1.52, 9.76, 11.22], [-3.03, 4.88, 11.94], [-4.55, 6.51, 13.72], [-0.0, 11.39, 14.44], [1.52, 11.38, 15.36], [0.01, 9.76, 16.26], [1.52, 11.38, 17.14], [-3.03, 4.86, 18.01], [1.44, 9.82, 18.8], [3.03, 4.88, 6.95], [4.55, 6.51, 7.61], [-0.0, 9.76, 8.54], [4.55, 4.88, 9.41], [-0.0, 9.76, 10.31], [-1.52, 9.76, 11.22], [0.0, 11.39, 11.94], [4.55, 6.51, 13.72], [3.03, 4.89, 14.44], [4.55, 4.89, 15.36], [3.03, 3.26, 16.24], [4.55, 4.89, 17.14], [-0.0, 11.39, 18.03], [-1.59, 9.7, 18.72], [3.03, 8.14, 6.95], [-1.52, 3.25, 7.61], [6.06, 6.51, 8.54], [4.55, 8.14, 9.41], [6.07, 6.51, 10.31], [4.55, 6.51, 11.22], [0.0, 1.63, 11.94], [-1.52, 3.25, 13.72], [3.03, 8.14, 14.45], [-1.52, 1.63, 15.37], [3.03, 6.52, 16.27], [4.54, 8.14, 17.16], [-0.01, 1.63, 18.03], [4.62, 6.45, 18.8], [5.05, 5.97, 31.47], [-5.07, 5.96, 31.56], [-5.06, 5.96, 29.42], [5.05, 5.96, 29.41], [5.05, 5.97, 27.35], [-5.06, 5.97, 27.35], [-5.06, 5.92, 25.26], [5.05, 5.99, 25.27], [5.03, 6.04, 23.15], [-5.06, 5.99, 23.2], [-5.12, 5.88, 21.11], [5.02, 5.98, 21.12], [1.01, 1.63, 31.47], [-3.04, 8.13, 31.56], [-3.04, 8.13, 29.42], [1.0, 1.63, 29.41], [1.0, 1.63, 27.35], [-3.04, 8.13, 27.35], [-3.04, 8.12, 25.28], [1.01, 1.63, 25.29], [1.01, 1.63, 23.15], [-3.04, 8.13, 23.18], [-3.04, 8.14, 21.05], [1.03, 1.63, 21.15], [3.03, 3.8, 31.47], [-1.02, 10.3, 31.56], [-1.02, 10.3, 29.42], [3.03, 3.8, 29.41], [3.03, 3.8, 27.35], [-1.02, 10.3, 27.35], [-1.02, 10.36, 25.26], [3.03, 3.77, 25.28], [3.03, 3.78, 23.15], [-1.02, 10.28, 23.2], [-0.96, 10.39, 21.11], [3.03, 3.74, 21.07], [1.01, 10.31, 31.47], [-3.04, 3.8, 31.56], [-3.04, 3.79, 29.42], [1.0, 10.3, 29.41], [1.0, 10.3, 27.35], [-3.04, 3.8, 27.35], [-3.04, 3.87, 25.27], [1.01, 10.28, 25.28], [1.03, 10.23, 23.16], [-3.04, 3.85, 23.2], [-3.04, 3.93, 21.0], [1.03, 10.29, 21.12], [-3.04, 5.97, 31.47], [-1.02, 5.96, 31.56], [-1.02, 5.96, 29.42], [-3.04, 5.96, 29.41], [-3.04, 5.97, 27.35], [-1.02, 5.97, 27.35], [-1.02, 5.92, 25.26], [-3.04, 5.99, 25.28], [-3.04, 5.98, 23.14], [-1.02, 5.99, 23.2], [-0.96, 5.88, 21.11], [-3.04, 6.02, 21.07], [-1.02, 8.14, 31.47], [1.0, 8.13, 31.56], [1.0, 8.13, 29.42], [-1.02, 8.13, 29.41], [-1.02, 8.13, 27.35], [1.0, 8.13, 27.35], [1.0, 8.12, 25.28], [-1.02, 8.14, 25.29], [-1.02, 8.14, 23.15], [0.98, 8.13, 23.2], [0.97, 8.14, 20.96], [-1.04, 8.13, 21.15], [3.03, 8.14, 31.47], [-1.02, 1.63, 31.56], [-1.02, 1.62, 29.42], [3.03, 8.13, 29.41], [3.03, 8.13, 27.35], [-1.02, 1.63, 27.35], [-1.01, 1.61, 25.28], [3.03, 8.14, 25.27], [3.03, 8.14, 23.18], [-0.99, 1.63, 23.2], [-0.99, 1.63, 20.96], [3.03, 8.14, 21.33], [-1.02, 3.8, 31.47], [1.0, 3.8, 31.56], [1.0, 3.79, 29.42], [-1.02, 3.8, 29.41], [-1.02, 3.8, 27.35], [1.0, 3.8, 27.35], [1.0, 3.85, 25.26], [-1.02, 3.77, 25.28], [-1.04, 3.72, 23.16], [1.01, 3.77, 23.2], [0.94, 3.88, 21.11], [-1.04, 3.78, 21.12], [1.01, 5.97, 31.47], [3.02, 5.96, 31.56], [3.03, 5.96, 29.42], [1.0, 5.96, 29.41], [1.0, 5.97, 27.35], [3.03, 5.97, 27.35], [3.03, 5.91, 25.27], [1.01, 5.99, 25.27], [1.03, 6.04, 23.15], [3.03, 5.92, 23.2], [3.03, 5.83, 21.0], [1.03, 5.98, 21.12]], "largest_force_eV_per_A": 0.061}, "run_times": ["structure search with the learned potential PET-MAD and D3 (220 atoms): 333 s on 16 vCPUs (AMD EPYC).", "r²SCAN+rVV10 relaxation of a slab in our DFT code, 5 runs (108 to 220 atoms): 43 to 733 s each on 16 vCPUs (AMD EPYC, Intel Xeon).", "r²SCAN+rVV10 single point of a slab in our DFT code, 5 runs (108 to 220 atoms): 69 to 394 s each on 16 vCPUs (AMD EPYC)."]}